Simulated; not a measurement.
{"property": "core-level binding energies and their shifts (XPS)", "surface": "bare NiAl(110)", "species": "COS (carbonyl sulfide), adsorbed whole. Its C is bonded to 2 Ni of the surface; its O is bonded to 1 Al of the surface; its S is bonded to 1 Al and 1 Ni of the surface.", "structure_from": "r²SCAN+rVV10 in our DFT code relaxed it, after a search with a learned potential. It's the lowest structure found in which the adsorbate stays whole, but the search also met a lower product of a reaction. In that functional it lies at -1.20 eV from the clean slab and the free adsorbate.", "series": ["Core levels after adsorption of COS on bare silicides and aluminides, changing the compound"], "slab": "The slab was cut from the bulk crystal, with 4 atomic layers. The lowest 2 are held at the bulk's places. Here its cell has 32 Ni, 32 Al, O, C and S in all, on 0.92 nm², which makes 1.08 of the added species per nm².", "definition": "A binding energy is the energy that takes one electron out of that atom's core shell, with the other electrons relaxed and the nuclei held, as in the main line of an X-ray photoelectron spectrum (XPS). It counts from the Fermi level. For a shift from a gas, the clean face's work function is added. A shift is this line less the other, so that a positive one is a higher binding energy. Its initial-state part is the change in the depth of the shell's Kohn–Sham level without a hole, and its final-state part is the rest, which is negative where the hole is better screened. Satellites, multiplets and vibrations are left out.", "method": "Plane-wave PAW DFT in VASP 6.6.1, in r²SCAN, RPBE and PBEsol, all on that one structure, with a cutoff of 450 eV, real-space projectors, Gaussian smearing of 0.15 eV, a Γ-centred 3×3 mesh, and the Coulomb kernel cut off across the vacuum. The PAW files are Ni, Al_GW, O, C and S_GW. Each energy is the difference of two self-consistent total energies, with and without the hole (ΔSCF). The hole is spherical and has no spin, and the rest of the core is frozen. The runs have no spin. The electron goes to the Fermi level. Our own classical correction, for a charge and its mirror image with the calculated dipole, takes out the repulsion of the hole's periodic images. Charges are Bader's, from critic2, and count the hole's own. They're only a rough guide to a shift, since a hole makes its atom's basin swell, and the border between two atoms of one element moves easily. So a species' gain of Bader electrons overstates what the hole draws from the slab, most of all where its atom is bonded to the surface. A bond here is a distance within about 0.4 Å of the sum of two covalent radii.", "scale": "The calculation gives only differences, so each functional is made to match one measured line of each element, which no shift depends on: S 2p3/2 at 170.2 eV in H2S gas (as given by Jolly, 1980); O 1s at 539.9 eV in H2O gas (as given by Ozaki et al., 2016); C 1s at 290.84 eV in CH4 gas (as given by Wang and Chong, 2025); Ni 2p3/2 at 852.8 eV from the Fermi level in NiAl (as given by Hsu et al., 1988); Al 2p3/2 at 72.7 eV from the Fermi level in aluminium (as given by Preobrajenski et al., 2021).", "known_errors": "Our lab check was on faces of metals, clean and with atoms or small molecules. r²SCAN missed 19 measured shifts of the substrate's own top atoms by 0.07 eV on average, or 20% of their mean size (RPBE by 0.06 eV and PBEsol by 0.06 eV), and by 0.1 at most, and had the right sign in 15 of the 15 of 0.2 eV or more. It missed 34 binding energies by 0.20 eV on average, or 0.05% (RPBE by 0.26 eV and PBEsol by 0.27 eV), and by 0.7 at most. In a change of those from one species or surface to another it missed by 0.29 eV, or 23% of the changes' mean size. That met our own marks. It had no case like this one, with such a species on this sort of substrate, so these values' errors may be larger. The scale of Al is set in a metallic crystal, and carries over to other materials less well. On such scales r²SCAN's binding energies of gases were off from measurements by -0.1 to +0.1 eV for Sn, -1.2 to -0.3 eV for Ti, -1.1 to -0.3 eV for Cr, +0.3 to +0.4 eV for Fe and +0.2 to +0.9 eV for Co (at most 0.3%), and no other element was tested. A distance between such a line and another element's has that error too, and shifts between like compounds should be surer. On the molecules by which we chose the PAW files, r²SCAN's shifts differed on average from those of all-electron PySCF, whose whole core relaxes, by 0.29 eV for S (6%; 6 molecules; 0.05 eV in the final-state part alone), 0.03 eV for O (2%; 8 molecules; 0.05 eV in the final-state part alone), 0.05 eV for C (1%; 10 molecules; 0.03 eV in the final-state part alone), 0.08 eV for Ni (8%; 3 molecules; 0.23 eV in the final-state part alone) and 0.15 eV for Al (6%; 6 molecules; 0.09 eV in the final-state part alone). In tests on Al, Cu or Ru, a line moved by 0.02 eV on average and 0.07 at most with the holes twice as far apart, at the same coverage (6 holes, in PBEsol); by 0.01 eV on average and 0.02 at most with a finer k-mesh (6 holes, in PBEsol); by 0.04 eV on average and 0.14 at most with a cutoff of 600 eV and exact projectors (6 holes, in r²SCAN). At the top of a tall species the holes' distance moved one by 0.11 eV. No thicker slab of a metal was tested. No shift of a surface species from a free molecule was checked against measurements, and such a one also has the error of the face's vacuum level. The lines are for this coverage, and include the field of the species in the other cells. In three PBEsol tests outside metals, a quarter of the coverage moved a line by 0.14 to 0.37 eV, or 14 to 27% of the species' change to the vacuum level. A line also depends on its structure: bonds 0.02 Å shorter moved one molecule's Hf 4f by 0.22 eV.", "substrate": {"about": "Its own lines are of a hole in a supercell of 128 atoms of the bulk crystal, at the slab's calculated lattice. The scales' crystals have lattices of their own, so even a pure metal's line can differ a little from the one that sets its scale.", "binding_energy_eV": {"Ni 2p3/2": {"r²SCAN": 852.87, "RPBE": 852.87, "PBEsol": 852.87}, "Al 2p3/2": {"r²SCAN": 72.42, "RPBE": 72.48, "PBEsol": 72.46}}, "clean_face's_work_function_eV": {"r²SCAN": 4.83, "RPBE": 4.62, "PBEsol": 4.81}, "work_function_with_the_species_in_r²SCAN_eV": 5.01}, "lines": [{"line": "S 2p3/2", "atom": "S1", "which_is": "S in COS, bonded to C, and to Al and Ni of the surface", "atoms_like_it_with_itself": 1, "bond_lengths_ang": {"C": [1.78], "surface Al": [2.35], "surface Ni": [2.36]}, "height_over_the_clean_face's_outermost_heavy_atom_ang": 1.9, "binding_energy_eV": {"r²SCAN": 161.91, "RPBE": 161.98, "PBEsol": 162.07}, "shifts": [{"from": "free COS's S bonded to C", "eV": {"r²SCAN": -3.95, "RPBE": -3.98, "PBEsol": -3.82}, "initial-state_part_in_r²SCAN_eV": 0.01, "final-state_part_in_r²SCAN_eV": -3.96}], "in_r²SCAN": {"bader_charge_without_and_with_the_hole_e": [-0.51, -0.42], "species'_gain_of_bader_electrons_with_the_hole": 0.74, "correction_for_the_hole's_images_already_included_eV": -0.01}}, {"line": "O 1s", "atom": "O2", "which_is": "O in COS, bonded to C, and to Al of the surface", "atoms_like_it_with_itself": 1, "bond_lengths_ang": {"C": [1.3], "surface Al": [1.86]}, "height_over_the_clean_face's_outermost_heavy_atom_ang": 1.9, "binding_energy_eV": {"r²SCAN": 530.75, "RPBE": 530.78, "PBEsol": 530.93}, "shifts": [{"from": "free COS's O bonded to C", "eV": {"r²SCAN": -4.85, "RPBE": -4.88, "PBEsol": -4.67}, "initial-state_part_in_r²SCAN_eV": -1.25, "final-state_part_in_r²SCAN_eV": -3.6}], "in_r²SCAN": {"bader_charge_without_and_with_the_hole_e": [-1.32, -0.83], "species'_gain_of_bader_electrons_with_the_hole": 0.76, "correction_for_the_hole's_images_already_included_eV": -0.01}}, {"line": "C 1s", "atom": "C3", "which_is": "C in COS, bonded to O and S, and to 2 Ni of the surface", "atoms_like_it_with_itself": 1, "bond_lengths_ang": {"O": [1.3], "S": [1.78], "surface Ni": [1.89, 2.3]}, "height_over_the_clean_face's_outermost_heavy_atom_ang": 1.3, "binding_energy_eV": {"r²SCAN": 285.47, "RPBE": 285.45, "PBEsol": 285.65}, "shifts": [{"from": "free COS's C bonded to O and S", "eV": {"r²SCAN": -5.1, "RPBE": -4.97, "PBEsol": -4.77}, "initial-state_part_in_r²SCAN_eV": -0.54, "final-state_part_in_r²SCAN_eV": -4.56}], "in_r²SCAN": {"bader_charge_without_and_with_the_hole_e": [0.33, -0.45], "species'_gain_of_bader_electrons_with_the_hole": 1.04, "correction_for_the_hole's_images_already_included_eV": 0.0}}, {"line": "Ni 2p3/2", "atom": "Ni4", "which_is": "surface Ni bonded to 6 Al and 4 Ni, and to C and S of the species", "atoms_like_it_with_itself": 1, "bond_lengths_ang": {"Al": [2.42, 2.45, 2.46, 2.52, 2.58, 2.71], "Ni": [2.8, 2.81, 2.86, 2.88], "species C": [2.3], "species S": [2.36]}, "height_over_the_clean_face's_outermost_heavy_atom_ang": -0.1, "binding_energy_eV": {"r²SCAN": 852.58, "RPBE": 852.59, "PBEsol": 852.6}, "shifts": [{"from": "the substrate's own line", "eV": {"r²SCAN": -0.29, "RPBE": -0.29, "PBEsol": -0.27}, "initial-state_part_in_r²SCAN_eV": -0.23, "final-state_part_in_r²SCAN_eV": -0.06}], "in_r²SCAN": {"bader_charge_without_and_with_the_hole_e": [-1.12, -0.43], "correction_for_the_hole's_images_already_included_eV": 0.0}}, {"line": "Al 2p3/2", "atom": "Al5", "which_is": "surface Al bonded to 6 Ni and 3 Al, and to S of the species", "atoms_like_it_with_itself": 1, "bond_lengths_ang": {"Ni": [2.4, 2.43, 2.56, 2.57, 2.58, 2.6], "Al": [2.85, 2.88, 2.92], "species S": [2.35]}, "height_over_the_clean_face's_outermost_heavy_atom_ang": 0.1, "binding_energy_eV": {"r²SCAN": 72.68, "RPBE": 72.72, "PBEsol": 72.71}, "shifts": [{"from": "the substrate's own line", "eV": {"r²SCAN": 0.25, "RPBE": 0.24, "PBEsol": 0.25}, "initial-state_part_in_r²SCAN_eV": 0.36, "final-state_part_in_r²SCAN_eV": -0.11}], "in_r²SCAN": {"bader_charge_without_and_with_the_hole_e": [1.78, 0.36], "correction_for_the_hole's_images_already_included_eV": 0.0}}, {"line": "Ni 2p3/2", "atom": "Ni6", "which_is": "surface Ni bonded to 6 Al and 4 Ni, and to C of the species", "atoms_like_it_with_itself": 1, "bond_lengths_ang": {"Al": [2.41, 2.44, 2.49, 2.49, 2.6, 2.63], "Ni": [2.78, 2.8, 2.86, 2.9], "species C": [1.89]}, "height_over_the_clean_face's_outermost_heavy_atom_ang": -0.1, "binding_energy_eV": {"r²SCAN": 853.06, "RPBE": 853.04, "PBEsol": 853.03}, "shifts": [{"from": "the substrate's own line", "eV": {"r²SCAN": 0.19, "RPBE": 0.17, "PBEsol": 0.16}, "initial-state_part_in_r²SCAN_eV": 0.27, "final-state_part_in_r²SCAN_eV": -0.08}], "in_r²SCAN": {"bader_charge_without_and_with_the_hole_e": [-1.25, -0.57], "correction_for_the_hole's_images_already_included_eV": 0.0}}, {"line": "Al 2p3/2", "atom": "Al7", "which_is": "surface Al bonded to 6 Ni and 3 Al, and to O of the species", "atoms_like_it_with_itself": 1, "bond_lengths_ang": {"Ni": [2.39, 2.41, 2.6, 2.63, 2.63, 2.71], "Al": [2.89, 2.9, 2.91], "species O": [1.86]}, "height_over_the_clean_face's_outermost_heavy_atom_ang": 0.1, "binding_energy_eV": {"r²SCAN": 72.98, "RPBE": 73.0, "PBEsol": 72.98}, "shifts": [{"from": "the substrate's own line", "eV": {"r²SCAN": 0.55, "RPBE": 0.53, "PBEsol": 0.52}, "initial-state_part_in_r²SCAN_eV": 0.51, "final-state_part_in_r²SCAN_eV": 0.04}], "in_r²SCAN": {"bader_charge_without_and_with_the_hole_e": [1.9, 0.66], "correction_for_the_hole's_images_already_included_eV": 0.0}}], "agreement_of_the_functionals": {"shifts_whose_sign_they_agree_on": 7, "shifts_whose_sign_they_disagree_on": 0, "their_mean_span": "0.11 eV, or 5% of the shifts' mean size"}, "clean_face's_top_atoms'_binding_energies_in_r²SCAN_eV": ["Al bonded to 6 Ni and 4 Al, 0.0 Å deep: 72.25", "Ni bonded to 6 Al and 4 Ni, 0.2 Å deep: 852.50", "Al bonded to 8 Ni and 6 Al, 2.1 Å deep: 72.27", "Ni bonded to 8 Al and 6 Ni, 2.1 Å deep: 852.83"], "structure": {"about": "In Å, with z along the outward normal. The atoms with lines are numbered, and the rest of the species and the slab's nearest atoms follow.", "cell_ang": [[11.43, 0.0, 0.0], [-5.715, 8.082, 0.0], [0.0, 0.0, 19.0]], "atoms": ["S1 0.00 0.00 0.00", "O2 0.85 2.50 -0.07", "C3 1.02 1.32 -0.60", "Ni4 -0.72 0.92 -2.05", "Al5 0.75 -1.19 -1.88", "Ni6 2.15 0.98 -2.08", "Al7 0.74 3.19 -1.79", "Ni 2.21 5.04 -2.18", "Ni 2.20 -3.09 -2.16", "Al 0.72 0.96 -4.03", "Ni -0.75 5.04 -2.16", "Al -2.11 0.97 -4.02", "Ni -0.73 -3.10 -2.18", "Al 3.59 0.97 -4.05", "Al -2.17 -1.06 -1.99", "Al 3.59 -1.03 -1.93", "Al 3.62 2.99 -1.98", "Al -2.15 2.99 -1.95", "Ni 2.15 -1.04 -4.02", "Ni -0.67 -1.06 -4.02", "Ni -0.66 2.97 -3.97", "Ni 2.13 2.99 -4.01", "Al 0.74 -3.09 -4.05", "Ni -3.60 0.96 -2.15", "Al 0.72 5.02 -4.04", "Ni 5.05 0.97 -2.15"]}, "run_times": ["the ground state of a slab in VASP, in PBEsol and then RPBE and then r²SCAN (67 atoms): 949 s on 16 vCPUs (AMD EPYC).", "a core hole of a slab in VASP, in PBEsol and then RPBE and then r²SCAN, 7 runs (67 atoms): 712 to 1,143 s each on 16 vCPUs (AMD EPYC, Intel Xeon)."]}